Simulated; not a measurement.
{"formula": "BaYCo4P4", "space_group": "P4/mmm", "property": "magnetocrystalline anisotropy and orbital moments", "method": {"name": "r²SCAN with spin–orbit coupling, in the projected form, by second variation, summed by tetrahedra, without the spins' canting", "program": "dft", "known_error": "On 20 ferromagnetic metals in our tests, given their measured structures and orders, it had the measured easy direction for 16 and the anisotropy constant within a factor of two for 10, but another order can reverse its sign. r²SCAN has no unique form for spins that can tilt. On 60 random magnets with small cells, in the DFT code but with smearing, older PAW data and coarser k-meshes, the spin–orbit part in its multicollinear form, which we trust less, differed from the projected form's by a median of 21%, and had the other sign for 6."}, "notes": ["The anisotropy is for 0 K, and includes the dipolar energy. We haven't tested the orbital moments against measurements.", "An element's sites are numbered as they come in the structure.", "The remaining notes are on the crystal's structure and ground state.", "r²SCAN puts the magnetic metals Cr, Fe and Co too low in energy beside many of their compounds, so one that has been made can seem unstable, most of all where that element is among its competing phases.", "r²SCAN can give a metal moments that are too large, or that the real one lacks, and can choose the wrong order."], "caution": "The crystal's structure or ground state is in some doubt; see the notes after the results.", "values": {"anisotropy_constant_MJ_per_m3": -0.49, "anisotropy_energy_meV_per_magnetic_atom": -0.12, "easy_plane_at_right_angles_to": "c", "direction_is_clear_of_the_k_point_error": true, "field_that_turns_it_out_of_the_plane_T": 5.3, "spin_magnetisation_T": 0.23, "orbital_moments_μB": {"spins along c": {"Y": 0.0, "Co": 0.02, "P2": 0.003}, "spins along a": {"Y": 0.006, "Co": 0.019, "P2": 0.002}}}, "structure": {"cell": {"a": 3.825, "c": 10.856}, "sites": [["Ba", "1a", 0, 0, 0], ["Y", "1d", 0.5, 0.5, 0.5], ["Co", "4i", 0, 0.5, 0.2841], ["P", "2g", 0, 0, 0.3842], ["P", "2h", 0.5, 0.5, 0.1809]], "relaxed_in": "r²SCAN", "starting_structure": "a calculated one, made by putting other elements into a structure from the Materials Project or the Crystallography Open Database and relaxing it with the learned potential PET-OMat"}, "ground_state": {"method": "r²SCAN", "program": "dft", "energy_above_hull_meV_per_atom": 15, "magnetic_order": "ferromagnetic", "kind_of_order_is_decided_in_this_method": false}, "notes_on_the_results": {"notes": ["Spin–orbit coupling is added to the collinear state by second variation. In r²SCAN the spin moments within atomic spheres are Y 0.06, Co 0.77 μB.", "The spins lie in the plane at right angles to c. Along c they cost 0.120 meV per magnetic atom more, so K = −0.49 MJ/m³, to within about 0.02 from the k-points and how they are summed.", "In meV per magnetic atom, the energy along a less that along c is made of −0.116 from spin–orbit coupling in second variation with smearing, +0.000 from removing the smearing and −0.004 from the dipolar fields between the atoms (without a sample's shape). Half the change in each element's spin–orbit energy is Ba −0.005, Y −0.009, Co −0.106, P +0.006. That splits what two elements cause together equally between them, and would add up to the first part if second order were exact.", "Orbital moments are means over a site's atoms, projected on orthogonalised (Löwdin) atomic orbitals, in second variation, and positive where parallel to the atom's spin.", "As a magnet it has no easy axis, and so no magnetic hardness.", "The dipolar part is summed over the spin density of the run without spin–orbit coupling. It leaves out each atom's field on itself, taking an atom to be all the points that lie nearest to it.", "In its projected form, r²SCAN sees the spin density only along the direction that is being tested, so a tilt of the spins away from that direction has no exchange field. Symmetry lets the spins cant when they lie along some of these directions. The projected form leaves out the energy of that canting, which can exceed the whole anisotropy, and reverse its sign.", "The finest k-mesh has 2,304 points. The directions' energies are summed on it by tetrahedra, which have no smearing but converge more slowly with the k-mesh. The density, the spin and orbital moments and the elements' shares have a Gaussian smearing of 0.1 eV. The PAW data and the cutoff, of 561 eV, are the defaults of the DFT code.", "The remaining notes are on the crystal's structure and ground state.", "The magnetic order is undecided, since the lowest states are too close to rank with confidence."]}, "run_times": {"this_property": ["r²SCAN single point (10 atoms, 288 k-points, spin-polarised): 34 s on 4 vCPUs (Intel Xeon).", "NumPy and SciPy, dipolar sum over the spin density: 8 s on 4 vCPUs (Intel Xeon).", "r²SCAN single point with force-theorem magnetic anisotropy, continued from the converged state (10 atoms, 288 k-points, 2,304-point k-mesh for the non-self-consistent bands, spin-polarised): 4.2 min on 4 vCPUs (Intel Xeon).", "Together these used 19 vCPU-minutes."]}}